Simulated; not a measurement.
{"formula": "Ba2VI6", "space_group": "P2_1/c", "property": "magnetic ground state among collinear orders", "method": {"name": "r²SCAN+U+rVV10 (U = 1 eV on V)", "program": "dft", "known_error": "On oxides and halides with a U in our tests, it told rightly whether a magnet has a net moment or is an antiferromagnet in 158 of 184, missed measured ordered moments by 0.3 μB on average, and gave an order to 10 of 11 that really have none. Its competing phases and elements may have used any of our builds. Put on one zero, their energies agreed within 0.13 meV per atom in nine of ten, but about one magnetic run in fifty ended in another state."}, "notes": ["The moments are spins alone, and a site's is that within a sphere whose radius is about 0.4 of its atom's shortest bond.", "The values with spin–orbit coupling rest on a further run, with no atom moved and the spins started along c. All the others leave it out.", "In our tests on five chlorides and bromides, the gap in r²SCAN with a U was up to 1.5 eV too narrow."], "caution": "Some of these results are doubtful; see the notes after them.", "values": {"magnetic_order": "ferromagnetic", "kind_of_order_is_decided_in_this_method": false, "net_moment_μB_per_formula_unit": 3.0, "magnetisation_T": 0.099, "site_moments_μB": {"V": 2.68}, "with_spin_orbit": {"sizes_of_spin_moments_μB": {"V": 2.68}, "net_spin_moment_μB_per_formula_unit": 3.0}, "without_it_on_the_same_k_points": {"sizes_of_spin_moments_μB": {"V": 2.68}, "net_spin_moment_μB_per_formula_unit": 3.0}, "list_of_orders": [{"order": "spins opposed in none of the V–V pairs at 7.48 Å and all at 7.88 Å", "energy_meV_per_magnetic_atom": -0.1}, {"order": "spins opposed in all of the V–V pairs at 7.48 Å and all at 7.88 Å", "energy_meV_per_magnetic_atom": 0.0}, {"order": "parallel spins", "energy_meV_per_magnetic_atom": 0}, {"order": "spins opposed in none of the V–V pairs at 7.48 Å and half at 7.88 Å", "energy_meV_per_magnetic_atom": 0.0}]}, "structure": {"cell": {"a": 7.48, "b": 8.692, "c": 13.142, "beta": 124.02}, "sites": [["Ba", "4e", 0.2893, 0.1069, 0.7448], ["V", "2a", 0, 0, 0], ["I", "4e", 0.1547, 0.0166, 0.2534], ["I", "4e", 0.2116, 0.7025, 0.0477], ["I", "4e", 0.3703, 0.1708, 0.0479]], "relaxed_in": "r²SCAN+U+rVV10 (U = 1 eV on V)", "starting_structure": "a calculated one from the Alexandria database"}, "ground_state": {"method": "r²SCAN+U+rVV10", "program": "dft", "energy_above_hull_meV_per_atom": 7}, "notes_on_the_results": {"notes": ["By their coarse meshes of k-points, the list's energies can be several meV off.", "The magnetic order is undecided, since the lowest states are too close to rank with confidence. One of them has opposed spins and no net moment, and the values are for another. The spins lie 7.5 Å or more apart and hardly couple, so they would be paramagnetic at all but the lowest temperatures.", "No state is clearly lower than this one, of those found from seven collinear starts. The list's distances and energies, per V, are from rougher runs with fewer k-points, on the structure relaxed from parallel spins. With the full k-points, and relaxed only where that promised a gain, the best other state lies 0.1 meV per V lower. That is so slight that parallel spins are shown by convention. The gap depends on the order: in r²SCAN+U+rVV10 and on the same k-points, another state, with opposed spins and no net moment, has a gap that is 0.12 eV wider. The list leaves out further states, from +0.1 up."]}}